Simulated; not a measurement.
{"formula": "Fe2NiIr5", "space_group": "I4/mmm", "property": "magnetic ground state among collinear orders", "method": {"name": "r²SCAN", "program": "dft", "known_error": "On metals of V to Ni other than oxides and halides in our tests, it told rightly whether a magnet has a net moment or is an antiferromagnet in 82 of 96, made strong magnets' net moments 14% too large on average, and gave moments to 13 of 22 that have no magnetic order. Its competing phases and elements may have used any of our builds. Put on one zero, their energies agreed within 0.13 meV per atom in nine of ten, but about one magnetic run in fifty ended in another state."}, "notes": ["The moments are spins alone, and a site's is that within a sphere whose radius is about 0.4 of its atom's shortest bond.", "The values with spin–orbit coupling rest on a further run, with no atom moved and the spins started along c. All the others leave it out.", "r²SCAN puts the magnetic metals Cr, Fe and Co too low in energy beside many of their compounds, so one that has been made can seem unstable, most of all where that element is among its competing phases.", "Plain r²SCAN's moments in the antiferromagnetic metals that we tested were about right where the measured ones are large, but 1 to 2 μB too high where those are about 2 μB or less. Plain r²SCAN also gives moments, small or large, to many metals that have no magnetic order."], "caution": "Some of these results are doubtful; see the notes after them.", "structure": {"cell": {"a": 5.381, "c": 7.392}, "sites": [["Fe", "4c", 0, 0.5, 0], ["Ni", "2a", 0, 0, 0], ["Ir", "2b", 0, 0, 0.5], ["Ir", "8f", 0.25, 0.25, 0.25]], "relaxed_in": "r²SCAN", "starting_structure": "a calculated one from the Alexandria database"}, "values": {"magnetic_order": "antiferromagnetic", "kind_of_order_is_decided_in_this_method": true, "net_moment_μB_per_formula_unit": 0.0, "site_moments_μB": {"Fe": [3.22, -3.22]}, "with_spin_orbit": {"sizes_of_spin_moments_μB": {"Fe": 3.2}}, "without_it_on_the_same_k_points": {"sizes_of_spin_moments_μB": {"Fe": 3.22}}, "list_of_orders": [{"order": "the ground state's order (spins opposed in none of the Fe–Fe pairs at 3.74 Å and all at 3.79 Å)", "energy_meV_per_magnetic_atom": -82}, {"order": "spins opposed in all of the Fe–Fe pairs at 3.74 Å and none at 3.79 Å", "energy_meV_per_magnetic_atom": -60}, {"order": "spins opposed in none of the Fe–Fe pairs at 3.74 Å and half at 3.79 Å", "energy_meV_per_magnetic_atom": -39}, {"order": "spins opposed in all of the Fe–Fe pairs at 3.74 Å and half at 3.79 Å", "energy_meV_per_magnetic_atom": -22}, {"order": "parallel spins", "energy_meV_per_magnetic_atom": 0}]}, "ground_state": {"method": "r²SCAN", "program": "dft", "energy_above_hull_meV_per_atom": 42}, "notes_on_the_results": {"notes": ["By their coarse meshes of k-points, the list's energies can be several meV off.", "Spins are parallel out to 3.70 Å, and opposed in all of the Fe–Fe pairs at 3.80 Å and in all at 5.30 Å. The spins form alternating (100) layers, 2.7 Å apart.", "This is the lowest state found from eight collinear starts. The list's distances and energies, per Fe, are from rougher runs with fewer k-points, on the structure relaxed from parallel spins. With the two compared states relaxed and with the full k-points, this state lies 91 meV per Fe below parallel spins. The list leaves out further states, from +202 up."]}}